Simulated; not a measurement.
{"formula": "K2PtCl6", "space_group": "Fm-3m", "property": "spin–orbit splittings at the band edges", "method": {"name": "r²SCAN with spin–orbit coupling", "program": "dft", "known_error": "In our tests on 11 semiconductors with no atom heavier than tellurium, r²SCAN's split-off energies were typically 5% under the measured ones (in Carrier and Wei, arXiv:cond-mat/0403409), while its gaps are usually too narrow, and its spin splittings have had only one test against measurement (Sakano et al., arXiv:1205.3005)."}, "notes": ["The bands, and so the gap, were made self-consistent with spin–orbit coupling, with no atom moved.", "The crystal has an inversion, which with time reversal keeps every level twofold, so no band's spins are split.", "The remaining notes are on the crystal's structure and ground state.", "In our tests on compounds of Rh, Ir, Pd, Pt or Au with oxygen or a halogen, the gap in r²SCAN+rVV10 was typically 30 to 50% narrower than HSE06's, which may itself be too wide.", "With spin–orbit coupling a gap in r²SCAN+rVV10 is usually too narrow, so it needn't be nearer the real one than the gap without."], "values": {"r²SCAN_gap_without_the_coupling_eV": 1.97, "r²SCAN_gap_with_the_coupling_eV": 1.84, "valence_top_at": "X", "conduction_bottom_at": "X", "valence_spin_splitting_meV": 0, "valence_spin_splitting_coefficient_α_eV_Å": 0, "conduction_spin_splitting_meV": 0, "conduction_spin_splitting_coefficient_α_eV_Å": 0}, "structure": {"cell": {"a": 9.661}, "sites": [["K", "8c", 0.25, 0.25, 0.25], ["Pt", "4a", 0, 0, 0], ["Cl", "24e", 0.2407, 0, 0]], "relaxed_in": "r²SCAN+rVV10", "starting_structure": "a measured one from the Crystallography Open Database"}, "ground_state": {"method": "r²SCAN+rVV10", "program": "dft", "energy_above_hull_meV_per_atom": 0, "magnetic_order": "none"}, "notes_on_the_results": {"notes": ["Without the coupling, the valence edge at X has three levels within 199 meV. With it, the second pair of levels there lies 372 meV lower than the first, and the third 414 meV lower. The closest fit to one threefold level has a split-off energy of 368 meV, with the reverse of the coupling's sign in p orbitals. That doesn't count as a value, since the fit misses one of the levels by 56 meV.", "Without the coupling, the conduction edge isn't a threefold level that lies clear of the other bands, so it gets no split-off energy.", "The remaining notes are on the crystal's structure and ground state.", "An estimate puts this formula's other structure higher. It rests on a stored DFT result in the DFT code's r²SCAN, shifted by a fit to the scale of the DFT code's r²SCAN+rVV10. Only the shift depends on a structure that a learned potential relaxed."]}, "run_times": {"this_property": ["r²SCAN single point, 2 runs (9 atoms): 4 s (4×4×4 k-mesh) and 6 s (6×6×6 k-mesh) on 4 vCPUs (AMD EPYC).", "r²SCAN single point with band energies, 2 runs (9 atoms, 4×4×4 k-mesh): 5 s (bands at 20 k-points) and 6 s (bands at 3 k-points) on 4 vCPUs (AMD EPYC).", "r²SCAN+SOC single point with band energies (9 atoms, 4×4×4 k-mesh, with a search for the band edges over many further k-points): 8 s on 16 vCPUs (AMD EPYC).", "Together these used 3.5 vCPU-minutes."]}}